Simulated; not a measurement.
{"formula": "SrCo2P2", "space_group": "I4/mmm", "property": "magnetocrystalline anisotropy and orbital moments", "method": {"name": "r²SCAN with spin–orbit coupling, in the projected form, by second variation, summed by tetrahedra", "program": "dft", "known_error": "On 20 ferromagnetic metals in our tests, given their measured structures and orders, it had the measured easy direction for 16 and the anisotropy constant within a factor of two for 10, but another order can reverse its sign. r²SCAN has no unique form for spins that can tilt. On 60 random magnets with small cells, in the DFT code but with smearing, older PAW data and coarser k-meshes, the spin–orbit part in its multicollinear form, which we trust less, differed from the projected form's by a median of 21%, and had the other sign for 6. In the projected form, second variation came within 10% of self-consistent runs for 56 of the 58 of those that had both."}, "notes": ["The anisotropy is for 0 K, and includes the dipolar energy. We haven't tested the orbital moments against measurements.", "The remaining notes are on the crystal's structure and ground state.", "r²SCAN can give a metal moments that are too large, or that the real one lacks, and can choose the wrong order."], "caution": "The crystal's structure or ground state is in some doubt; see the notes after the results.", "values": {"anisotropy_constant_MJ_per_m3": -0.31, "anisotropy_energy_meV_per_magnetic_atom": -0.08, "easy_plane_at_right_angles_to": "c", "direction_is_clear_of_the_k_point_error": true, "spin_magnetisation_T": 0.16, "orbital_moments_μB": {"spins along c": {"Co": 0.008}, "spins along a": {"Co": 0.009}}}, "structure": {"cell": {"a": 3.791, "c": 11.459}, "sites": [["Sr", "2a", 0, 0, 0], ["Co", "4d", 0, 0.5, 0.25], ["P", "4e", 0, 0, 0.3462]], "relaxed_in": "r²SCAN", "starting_structure": "a measured one from the Crystallography Open Database"}, "ground_state": {"method": "r²SCAN", "program": "dft", "energy_above_hull_meV_per_atom": 0, "magnetic_order": "ferromagnetic", "kind_of_order_is_decided_in_this_method": false}, "notes_on_the_results": {"notes": ["Spin–orbit coupling is added to the collinear state by second variation. In r²SCAN the spin moments within atomic spheres are Co 0.57 μB.", "The spins lie in the plane at right angles to c. Along c they cost 0.080 meV per magnetic atom more, so K = −0.312 MJ/m³, to within about 0.009 from the k-points and how they are summed.", "In meV per magnetic atom, the energy along a less that along c is made of −0.073 from spin–orbit coupling in second variation with smearing, −0.005 from removing the smearing and −0.003 from the dipolar fields between the atoms (without a sample's shape). Half the change in each element's spin–orbit energy is Sr −0.005, Co −0.069, P +0.003. That splits what two elements cause together equally between them, and would add up to the first part if second order were exact.", "Orbital moments are means over a site's atoms, projected on orthogonalised (Löwdin) atomic orbitals, in second variation, and positive where parallel to the atom's spin.", "The anisotropy field 2|K|/M would be 5.0 T, but no field, magnetic hardness or energy product is given as a value where μ₀M is under 0.2 T.", "The dipolar part is summed over the spin density of the run without spin–orbit coupling. It leaves out each atom's field on itself, taking an atom to be all the points that lie nearest to it.", "In its projected form, r²SCAN sees the spin density only along the direction that is being tested, so a tilt of the spins away from that direction has no exchange field.", "The finest k-mesh has 4,096 points. The directions' energies are summed on it by tetrahedra, which have no smearing but converge more slowly with the k-mesh. The density, the spin and orbital moments and the elements' shares have a Gaussian smearing of 0.1 eV. The PAW data and the cutoff, of 561 eV, are the defaults of the DFT code.", "The remaining notes are on the crystal's structure and ground state.", "The magnetic order is undecided, since the lowest states are too close to rank with confidence."]}, "run_times": {"this_property": ["r²SCAN single point (5 atoms, 512 k-points, spin-polarised): 39 s on 4 vCPUs (Intel Xeon).", "NumPy and SciPy, dipolar sum over the spin density: 9 s on 4 vCPUs (Intel Xeon).", "r²SCAN single point with force-theorem magnetic anisotropy, continued from the converged state, 2 runs (5 atoms, 512 k-points, spin-polarised): 47 s and 2.9 min (4,096-point k-mesh for the non-self-consistent bands) on 4 vCPUs (Intel Xeon).", "Together these used 18 vCPU-minutes."]}}